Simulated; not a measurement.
{"formula": "CaCu2Si2", "space_group": "I4/mmm", "property": "Bader charges", "method": {"name": "r²SCAN, with Bader's analysis of the density", "program": "our DFT code", "known_error": "In our tests on over 100 crystals, our DFT code's and VASP's mean charges of an element differed by 0.01 e in the median, and by about 0.3 e at most, in perchlorates, where our DFT code's match a calculation with all the electrons."}, "notes": ["A Bader charge is not an oxidation state: in a salt it's usually smaller, and in an alloy it also counts how the atoms share the space.", "Our own script averages the atoms' charges, and gives any maximum of the density on a bond between two like atoms of a non-metal or metalloid to those atoms.", "Electrons between the atoms, as in an electride, count as an atom's unless the density has a maximum there."], "structure": {"cell": {"a": 4.044, "c": 9.818}, "sites": [["Ca", "2a", 0, 0, 0], ["Cu", "4d", 0, 0.5, 0.25], ["Si", "4e", 0, 0, 0.3793]], "relaxed_in": "r²SCAN", "starting_structure": "a measured one from the Crystallography Open Database"}, "values": {"mean_charges_e": {"Ca": 1.38, "Cu": -0.28, "Si": -0.41}, "mean_basin_volumes_Å3": {"Ca": 12.9, "Cu": 14.9, "Si": 18.8}}, "ground_state": {"method": "r²SCAN", "program": "our DFT code", "energy_above_hull_meV_per_atom": 0, "magnetic_order": "none"}, "run_times": {"this_property": ["Our DFT code, r²SCAN single point with Bader charges (5 atoms, 1,125 k-points): 6 s on 4 vCPUs (AMD EPYC)."]}}